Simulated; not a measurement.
{"formula": "Nb9O21(AsO4)", "space_group": "C2", "property": "spin–orbit splittings at the band edges", "method": {"name": "r²SCAN with spin–orbit coupling", "program": "dft", "known_error": "In our tests on 11 semiconductors with no atom heavier than tellurium, r²SCAN's split-off energies were typically 5% under the measured ones (in Carrier and Wei, arXiv:cond-mat/0403409), while its gaps are usually too narrow, and its spin splittings have had only one test against measurement (Sakano et al., arXiv:1205.3005)."}, "notes": ["The bands, and so the gap, were made self-consistent with spin–orbit coupling, with no atom moved.", "Coordinates of k are in the reciprocal axes of the conventional cell.", "The remaining notes are on the crystal's structure and ground state.", "The gap in r²SCAN is typically 20 to 30% too narrow, by our tests."], "values": {"r²SCAN_gap_without_the_coupling_eV": 2.73, "r²SCAN_gap_with_the_coupling_eV": 2.73, "valence_top_at": "near k = (0, 0.5, 0.5)", "conduction_bottom_at": "near k = (0.96, 0.26, −0.96)", "valence_spin_splitting_meV": 2, "conduction_spin_splitting_meV": 0}, "structure": {"cell": {"a": 22.256, "b": 3.829, "c": 15.737, "beta": 135}, "sites": [["Nb", "2a", 0, 0, 0], ["Nb", "4c", 0.1069, 0.9618, 0.3251], ["Nb", "4c", 0.1155, 0.9668, 0.7892], ["Nb", "4c", 0.1737, 0.4522, 0.5582], ["Nb", "4c", 0.2182, 0.9569, 0.1114], ["As", "2b", 0, 0.7094, 0.5], ["O", "2a", 0, 0.4712, 0], ["O", "4c", 0.0115, 0.9663, 0.7307], ["O", "4c", 0.0517, 0.4734, 0.4777], ["O", "4c", 0.0512, 0.9633, 0.1675], ["O", "4c", 0.074, 0.9454, 0.6257], ["O", "4c", 0.1123, 0.4642, 0.3634], ["O", "4c", 0.1163, 0.9632, 0.0651], ["O", "4c", 0.1467, 0.4548, 0.8044], ["O", "4c", 0.1577, 0.9642, 0.5109], ["O", "4c", 0.1757, 0.9472, 0.9579], ["O", "4c", 0.2178, 0.9713, 0.3935], ["O", "4c", 0.2192, 0.4524, 0.7077], ["O", "4c", 0.249, 0.9549, 0.8613]], "relaxed_in": "r²SCAN", "starting_structure": "a calculated one from the Materials Project"}, "ground_state": {"method": "r²SCAN", "program": "dft", "energy_above_hull_meV_per_atom": 0, "magnetic_order": "none"}, "notes_on_the_results": {"notes": ["Without the coupling, neither edge is a threefold level that lies clear of the other bands, so no split-off energy is given.", "Spins at the valence edge: the band's two branches lie 1.9 meV apart. The edge lies 0.200 Å⁻¹ from the zone-boundary point k = (0.5, 0.5, 0), where time reversal makes them meet, and 28 meV higher than the band there. That is more than the splitting, so the edge has been moved by something else, and no linear coefficient describes it.", "Spins at the conduction edge: the band's two branches lie within 1 meV of each other. The edge is a valley away from the k-points at which time reversal makes them meet, so it has no linear coefficient."]}, "run_times": {"this_property": ["r²SCAN+SOC single point with band energies (35 atoms, 24 k-points, with a search for the band edges over many further k-points): 3.0 min on 16 vCPUs (AMD EPYC)."]}}